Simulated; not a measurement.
{"series": "Al0.75Sc0.25N with 4 X on cation sites, in a cell of 48 formula units, as a film at 0% strain", "what_changes": "the element X", "about": "These values are gathered from the members' own records, and the series may have further members that aren't given here. A pair of members is compared in the methods that have both. The methods disagree on it if two put it in opposite orders, each by more than any stated margin, and it's otherwise too close to tell if one is within that margin. Signs are counted likewise. A percentage is null where the mean size is within the margin. Agreement between methods doesn't show that they're right.", "quantities": [{"quantity": "the wurtzite phase's gap, in eV", "methods_and_checks": ["DFT, from structures that the learned potential PET-MAD proposed. Each semilocal functional has its own relaxations, and any other method is a single point on those of r²SCAN+rVV10. A film is a bulk cell, strained from its own composition's stress-free wurtzite phase. The gap counts a defect's level. The nearest checks against measurements follow. The HSE06 gap, against AlScN, AlBN, AlYN and ZnMgO films: 12% off on 13 values (mark 10%); the changes are 39% off; 7 of 8 go the right way. This missed our marks."], "members": [{"member": "B", "r²SCAN+rVV10": 2.55, "r²SCAN": 2.57, "PBEsol": 2.18, "LDA": 2.15, "HSE06": 3.38}, {"member": "Y", "r²SCAN+rVV10": 3.63, "r²SCAN": 3.66, "PBEsol": 3.17, "LDA": 3.13, "HSE06": 4.5}, {"member": "La", "r²SCAN+rVV10": 2.94, "r²SCAN": 2.97, "PBEsol": 2.55, "LDA": 2.49, "HSE06": 3.77}, {"member": "Ga", "r²SCAN+rVV10": 3.94, "r²SCAN": 3.97, "PBEsol": 3.46, "LDA": 3.43, "HSE06": 4.82}], "agreement": {"margin": 0.03, "all methods": {"on_each_member's_sign": {"agree": 4, "disagree": 0}, "on_each_pair's_order": {"agree": 6, "disagree": 0}}, "r²SCAN against r²SCAN+rVV10": {"on_each_member's_sign": {"agree": 4, "disagree": 0}, "on_each_pair's_order": {"agree": 6, "disagree": 0}, "mean_difference": 0.0275, "mean_absolute_difference_as_percent_of_the_mean_size": 0.8, "mean_absolute_difference_in_changes_between_members_as_percent_of_their_mean_size": 0.6}, "PBEsol against r²SCAN+rVV10": {"on_each_member's_sign": {"agree": 4, "disagree": 0}, "on_each_pair's_order": {"agree": 6, "disagree": 0}, "mean_difference": -0.425, "mean_absolute_difference_as_percent_of_the_mean_size": 13.0, "mean_absolute_difference_in_changes_between_members_as_percent_of_their_mean_size": 8.2}, "LDA against r²SCAN+rVV10": {"on_each_member's_sign": {"agree": 4, "disagree": 0}, "on_each_pair's_order": {"agree": 6, "disagree": 0}, "mean_difference": -0.465, "mean_absolute_difference_as_percent_of_the_mean_size": 14.2, "mean_absolute_difference_in_changes_between_members_as_percent_of_their_mean_size": 7.8}, "HSE06 against r²SCAN+rVV10": {"on_each_member's_sign": {"agree": 4, "disagree": 0}, "on_each_pair's_order": {"agree": 6, "disagree": 0}, "mean_difference": 0.853, "mean_absolute_difference_as_percent_of_the_mean_size": 26.1, "mean_absolute_difference_in_changes_between_members_as_percent_of_their_mean_size": 3.9}}}, {"quantity": "the barrier to uniform reversal by the layered hexagonal structure, in meV per formula unit", "methods_and_checks": ["DFT, from structures that the learned potential PET-MAD proposed. Each semilocal functional has its own relaxations, and any other method is a single point on those of r²SCAN+rVV10. A film is a bulk cell, strained from its own composition's stress-free wurtzite phase. A barrier is its top over the starting state, so it leaves out the larger climb from any lower structure on the way. Barriers have no measured values. The nearest checks against measurements follow, for r²SCAN+rVV10. The steepest slope of a uniform reversal's energy against its polarisation, in stress-free cells, against alloy films' coercive fields: 4.0 times as large on 9 values (mark 50%). This missed our marks. In clamped AlScN it's 6 times. Films switch by nuclei and moving walls. That slope's relative changes, against those of coercive fields: the changes are 39% off; 12 of 14 go the right way. This met our marks."], "members": [{"member": "B", "note": "Its own record lists a doubt. In r²SCAN the band by the layered hexagonal structure settled on another way than in r²SCAN+rVV10, so its top (214.7 meV per formula unit) isn't counted as this route's barrier.", "r²SCAN+rVV10": 206.0, "PBEsol": 172.6, "LDA": 168.7, "HSE06": 206.4}, {"member": "Y", "r²SCAN+rVV10": 275.1, "r²SCAN": 283.7, "PBEsol": 230.3, "LDA": 228.8, "HSE06": 270.7}, {"member": "La", "r²SCAN+rVV10": 343.7, "r²SCAN": 347.3, "PBEsol": 296.5, "LDA": 302.4, "HSE06": 338.0}, {"member": "Ga", "r²SCAN+rVV10": 307.5, "r²SCAN": 315.9, "PBEsol": 267.4, "LDA": 267.0, "HSE06": 306.9}], "agreement": {"margin": 2.0, "all methods": {"on_each_member's_sign": {"agree": 4, "disagree": 0}, "on_each_pair's_order": {"agree": 6, "disagree": 0}}, "PBEsol against r²SCAN+rVV10": {"on_each_member's_sign": {"agree": 4, "disagree": 0}, "on_each_pair's_order": {"agree": 6, "disagree": 0}, "mean_difference": -41.4, "mean_absolute_difference_as_percent_of_the_mean_size": 14.6, "mean_absolute_difference_in_changes_between_members_as_percent_of_their_mean_size": 10.3}, "LDA against r²SCAN+rVV10": {"on_each_member's_sign": {"agree": 4, "disagree": 0}, "on_each_pair's_order": {"agree": 6, "disagree": 0}, "mean_difference": -41.4, "mean_absolute_difference_as_percent_of_the_mean_size": 14.6, "mean_absolute_difference_in_changes_between_members_as_percent_of_their_mean_size": 6.2}, "HSE06 against r²SCAN+rVV10": {"on_each_member's_sign": {"agree": 4, "disagree": 0}, "on_each_pair's_order": {"agree": 6, "disagree": 0}, "mean_difference": -2.58, "mean_absolute_difference_as_percent_of_the_mean_size": 1.0, "mean_absolute_difference_in_changes_between_members_as_percent_of_their_mean_size": 5.0}, "r²SCAN against r²SCAN+rVV10": {"on_each_member's_sign": {"agree": 3, "disagree": 0}, "on_each_pair's_order": {"agree": 3, "disagree": 0}, "mean_difference": 6.87, "mean_absolute_difference_as_percent_of_the_mean_size": 2.2, "mean_absolute_difference_in_changes_between_members_as_percent_of_their_mean_size": 7.3}}}, {"quantity": "the barrier on the lowest free path found, in meV per formula unit", "methods_and_checks": ["DFT, from structures that the learned potential PET-MAD proposed. Each semilocal functional has its own relaxations, and any other method is a single point on those of r²SCAN+rVV10. A film is a bulk cell, strained from its own composition's stress-free wurtzite phase. A barrier is its top over the starting state, so it leaves out the larger climb from any lower structure on the way. On a free path the rows of atoms needn't reverse in step, so its barrier depends on the cell's size. The main method is r²SCAN+rVV10. The other methods have only the saddle that is highest in the main one. Barriers have no measured values. The nearest checks against measurements follow, for r²SCAN+rVV10. The steepest slope of a uniform reversal's energy against its polarisation, in stress-free cells, against alloy films' coercive fields: 4.0 times as large on 9 values (mark 50%). This missed our marks. In clamped AlScN it's 6 times. Films switch by nuclei and moving walls. That slope's relative changes, against those of coercive fields: the changes are 39% off; 12 of 14 go the right way. This met our marks."], "members": [{"member": "B", "r²SCAN+rVV10": 55.8, "r²SCAN": 56.2, "PBEsol": 50.0, "LDA": 48.7, "HSE06": 54.0}, {"member": "Y", "r²SCAN+rVV10": 65.4, "r²SCAN": 62.4, "PBEsol": 62.0, "LDA": 64.8, "HSE06": 61.6}, {"member": "La", "r²SCAN+rVV10": 62.7, "r²SCAN": 58.8, "PBEsol": 61.7, "LDA": 65.3, "HSE06": 58.4}, {"member": "Ga", "r²SCAN+rVV10": 76.9, "r²SCAN": 74.3, "PBEsol": 73.5, "LDA": 76.1, "HSE06": 73.9}], "agreement": {"margin": 2.0, "all methods": {"on_each_member's_sign": {"agree": 4, "disagree": 0}, "on_each_pair's_order": {"agree": 5, "disagree": 0, "too_close_to_tell": 1}}, "r²SCAN against r²SCAN+rVV10": {"on_each_member's_sign": {"agree": 4, "disagree": 0}, "on_each_pair's_order": {"agree": 6, "disagree": 0}, "mean_difference": -2.28, "mean_absolute_difference_as_percent_of_the_mean_size": 3.8, "mean_absolute_difference_in_changes_between_members_as_percent_of_their_mean_size": 20.2}, "PBEsol against r²SCAN+rVV10": {"on_each_member's_sign": {"agree": 4, "disagree": 0}, "on_each_pair's_order": {"agree": 5, "disagree": 0, "too_close_to_tell": 1}, "mean_difference": -3.4, "mean_absolute_difference_as_percent_of_the_mean_size": 5.2, "mean_absolute_difference_in_changes_between_members_as_percent_of_their_mean_size": 21.8}, "LDA against r²SCAN+rVV10": {"on_each_member's_sign": {"agree": 4, "disagree": 0}, "on_each_pair's_order": {"agree": 5, "disagree": 0, "too_close_to_tell": 1}, "mean_difference": -1.48, "mean_absolute_difference_as_percent_of_the_mean_size": 4.3, "mean_absolute_difference_in_changes_between_members_as_percent_of_their_mean_size": 44.4}, "HSE06 against r²SCAN+rVV10": {"on_each_member's_sign": {"agree": 4, "disagree": 0}, "on_each_pair's_order": {"agree": 6, "disagree": 0}, "mean_difference": -3.23, "mean_absolute_difference_as_percent_of_the_mean_size": 4.9, "mean_absolute_difference_in_changes_between_members_as_percent_of_their_mean_size": 12.6}}}, {"quantity": "the polarisation that reverses by the layered hexagonal structure, in μC/cm²", "methods_and_checks": ["DFT, from structures that the learned potential PET-MAD proposed. Each semilocal functional has its own relaxations, and any other method is a single point on those of r²SCAN+rVV10. A film is a bulk cell, strained from its own composition's stress-free wurtzite phase. The nearest checks against measurements follow, for r²SCAN+rVV10. The polarisation, against the remanent one of AlScN, AlBN, AlYN, AlGdN, GaScN and ZnMgO films: 7% off on 15 values (mark 10%); the changes are 37% off; 6 of 6 go the right way. This met our marks."], "members": [{"member": "B", "r²SCAN+rVV10": 122.2, "r²SCAN": 122.4, "PBEsol": 121.0, "LDA": 122.1}, {"member": "Y", "r²SCAN+rVV10": 108.8, "r²SCAN": 109.3, "PBEsol": 107.0, "LDA": 107.7}, {"member": "La", "r²SCAN+rVV10": 110.6, "r²SCAN": 110.8, "PBEsol": 109.0, "LDA": 110.1}, {"member": "Ga", "r²SCAN+rVV10": 118.2, "r²SCAN": 118.4, "PBEsol": 117.1, "LDA": 118.4}], "agreement": {"margin": 0.3, "all methods": {"on_each_member's_sign": {"agree": 4, "disagree": 0}, "on_each_pair's_order": {"agree": 6, "disagree": 0}}, "r²SCAN against r²SCAN+rVV10": {"on_each_member's_sign": {"agree": 4, "disagree": 0}, "on_each_pair's_order": {"agree": 6, "disagree": 0}, "mean_difference": 0.275, "mean_absolute_difference_as_percent_of_the_mean_size": 0.2, "mean_absolute_difference_in_changes_between_members_as_percent_of_their_mean_size": 1.9}, "PBEsol against r²SCAN+rVV10": {"on_each_member's_sign": {"agree": 4, "disagree": 0}, "on_each_pair's_order": {"agree": 6, "disagree": 0}, "mean_difference": -1.43, "mean_absolute_difference_as_percent_of_the_mean_size": 1.2, "mean_absolute_difference_in_changes_between_members_as_percent_of_their_mean_size": 5.2}, "LDA against r²SCAN+rVV10": {"on_each_member's_sign": {"agree": 4, "disagree": 0}, "on_each_pair's_order": {"agree": 6, "disagree": 0}, "mean_difference": -0.375, "mean_absolute_difference_as_percent_of_the_mean_size": 0.4, "mean_absolute_difference_in_changes_between_members_as_percent_of_their_mean_size": 9.0}}}]}